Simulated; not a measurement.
{"formula": "Li4Ba2SrAs4", "space_group": "Immm", "property": "effective masses", "method": {"name": "r²SCAN without spin–orbit coupling or phonons, as the bare bands' conductivity masses, averaged over each edge's carriers at 300 K", "program": "The DFT code and BoltzTraP2 26.3.1"}, "notes": ["A carrier's mass is the harmonic mean over directions.", "The distance to the next band is the least at one k-point, among the states within 0.1 eV of the edge.", "Coordinates of k are in the reciprocal axes of the conventional cell."], "caution": "Some of these results are doubtful; see the notes after them.", "values": {"electron_mass_mₑ": 0.47, "electron_masses_by_direction_mₑ": {"along b": 0.18, "along a": 1.1, "along c": 10}, "electron_density_of_states_mass_mₑ": 1.3, "effective_density_of_conduction_states_at_300_K_per_cm3": 3.9e+19, "conduction_bottom_at": "near k = (0, 0.49, 0.06)", "distance_to_the_next_conduction_band_eV": 0.9, "hole_mass_mₑ": 0.41, "hole_masses_by_direction_mₑ": {"along b": 0.24, "along a": 0.36, "along c": 3.4}, "hole_density_of_states_mass_mₑ": 0.61, "effective_density_of_valence_states_at_300_K_per_cm3": 1.2e+19, "valence_top_at": "zone-boundary point k = (0, 0, 1)", "distance_to_the_next_valence_band_eV": 0.45}, "structure": {"cell": {"a": 4.716, "b": 7.014, "c": 15.432}, "sites": [["Li", "8l", 0, 0.1945, 0.1739], ["Ba", "4i", 0, 0, 0.3672], ["Sr", "2b", 0, 0.5, 0.5], ["As", "4g", 0, 0.3209, 0], ["As", "4j", 0.5, 0, 0.2083]], "relaxed_in": "r²SCAN", "starting_structure": "a calculated one from the Open Quantum Materials Database"}, "ground_state": {"method": "r²SCAN", "program": "dft", "energy_above_hull_meV_per_atom": 2, "magnetic_order": "none"}, "notes_on_the_results": {"notes": ["The gap of these bands, 0.29 eV, is well under HSE06's with spin–orbit coupling, 0.55, so a light band's mass is probably too light.", "The remaining notes are on the crystal's structure and ground state.", "In r²SCAN, a gap as narrow as this crystal's is often half the real one, or less."], "on_the_method": {"known_error": "These bands' gap is far from HSE06's, which our tests don't cover, and a light band's mass can then be off by a factor of two or more."}}, "run_times": {"this_property": ["r²SCAN single point with band energies, 2 runs (11 atoms, 96 k-points): 9 s (bands at 1 k-point) and 13 s (bands at 48 k-points) on 4 vCPUs (AMD EPYC).", "r²SCAN single point with band energies, 5 runs (11 atoms, 96 k-points): from 11 s (bands at 255 k-points) to 52 s (bands at 320 k-points) on 16 vCPUs, summing to 1.9 min.", "BoltzTraP2, band interpolation and Boltzmann transport (11 atoms, 4 bands, 701 irreducible k-points): 27 s on 4 vCPUs (Intel Xeon).", "Together these used 33 vCPU-minutes."]}}